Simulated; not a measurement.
{"formula": "Gd2SiBr2", "space_group": "P-3m1", "property": "electric field gradients and quadrupole couplings", "method": {"name": "r²SCAN+rVV10", "program": "dft", "known_error": "In our tests on 74 crystals, none a known magnet or with a U, 83 quadrupole couplings lay typically 10% from the measured ones, but small ones can be far off, and in four salts with nearly degenerate d orbitals Fe's Mössbauer splittings were mostly 1.6 to 3 times too large."}, "notes": ["The gradients are for atoms at rest. Vzz is the tensor's principal value of largest size. A coupling is the size of eQVzz/h, for the isotope's tabulated quadrupole moment Q (Stone, IAEA, INDC(NDS)-0833, 2021).", "Spin–orbit coupling is left out, which can move the gradients at and beside Gd. In our tests it moved some heavy elements' by next to nothing, and Bi's in Bi₂Se₃ by over half.", "The gradient at Gd is less sure than the known error says: in our tests on three metals, Gd's was 0.4 to 1.6 times the measured one.", "The gradients are those of the magnetic state, whose order, uneven filling of the orbitals or slight distortion can give a site a gradient or an asymmetry that the structure's symmetry forbids. Where it makes a site's atoms differ, the largest is given. An NQR line leaves out the hyperfine field of that order, which would split it.", "The remaining notes are on the crystal's structure and ground state.", "r²SCAN+rVV10 can choose the wrong magnetic order, or give one to a crystal that really has none."], "caution": "The crystal's structure or ground state is in some doubt; see the notes after the results.", "values": {"sites": {"Gd": {"Vzz_1e21_V_per_m2": 1.91, "asymmetry": 0.13, "isotope": "155Gd", "quadrupole_coupling_size_MHz": 58.5, "highest_NQR_line_MHz": 29.3}, "Si": {"Vzz_1e21_V_per_m2": -0.42, "asymmetry": 0.11}, "Br": {"Vzz_1e21_V_per_m2": -1.8, "asymmetry": 0.05, "Vzz_axis": "along c", "isotope": "79Br", "quadrupole_coupling_size_MHz": 13.4, "highest_NQR_line_MHz": 6.71}}}, "structure": {"cell": {"a": 4.147, "c": 9.848}, "sites": [["Gd", "2d", "1/3", "2/3", 0.1642], ["Si", "1a", 0, 0, 0], ["Br", "2d", "1/3", "2/3", 0.6574]], "relaxed_in": "r²SCAN+rVV10", "starting_structure": "a calculated one from the Alexandria database"}, "ground_state": {"method": "r²SCAN+rVV10", "program": "dft", "energy_above_hull_meV_per_atom": 0, "magnetic_order": "antiferromagnetic"}, "notes_on_the_results": {"notes": ["By Löwdin's projections, Br's p orbital along the axis of Vzz holds 1.79 electrons, and the two across it 1.78 each on average. These counts move charge from anions to cations, so they compare only between sites with like neighbours, and to about 0.03 electron. In our tests an imbalance of under 0.2 electron followed the gradient poorly.", "The remaining notes are on the crystal's structure and ground state.", "In r²SCAN+rVV10, a gap as narrow as this crystal's is often half the real one, or less."]}, "run_times": {"this_property": ["r²SCAN+rVV10 single point with electric field gradients (10 atoms, 288 k-points, spin-polarised): 40 s on 16 vCPUs (Intel Xeon).", "r²SCAN+rVV10 single point (10 atoms, 288 k-points, spin-polarised): 72 s on 16 vCPUs (Intel Xeon).", "Together these used 30 vCPU-minutes."]}}